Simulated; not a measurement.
{"formula": "Zr6Co2Ag", "space_group": "Immm", "property": "plasma frequency and Fermi velocity", "method": {"name": "r²SCAN", "program": "The DFT code and BoltzTraP2 26.3.1", "known_error": "In our tests on 28 metals, its plasma frequencies missed the measured ones by 13% in the median and were mostly too high, most of all in the magnets Fe and FeSn, at 1.7 and 2.6 times the measured."}, "notes": ["BoltzTraP2 interpolated the bands from 729 irreducible k-points. The sums over the Fermi surface are at 300 K, without spin–orbit coupling. The plasma frequency is Drude's, unscreened. All electrons are taken to have one mean free path λ, which isn't calculated. Correlations that make electrons heavier are left out.", "The remaining notes are on the crystal's structure and ground state.", "r²SCAN puts the magnetic metals Cr, Fe and Co too low in energy beside many of their compounds, so one that has been made can seem unstable, most of all where that element is among its competing phases."], "values": {"plasma_frequency_eV": 1.71, "rms_fermi_velocity_1e5_m_per_s": 1.67, "resistivity_times_mean_free_path_1e-16_ohm_m2": 30.4, "lowest_plasma_frequency_eV": 1.67, "highest_plasma_frequency_eV": 1.77, "resistivity_times_mean_free_path_along_best_axis_1e-16_ohm_m2": 28.6, "resistivity_times_mean_free_path_along_worst_axis_1e-16_ohm_m2": 32.2}, "structure": {"cell": {"a": 8.288, "b": 8.714, "c": 9.835}, "sites": [["Zr", "8l", 0, 0.2982, 0.2284], ["Zr", "8m", 0.1932, 0, 0.1736], ["Zr", "8n", 0.3026, 0.3128, 0], ["Co", "4g", 0, 0.1567, 0], ["Co", "4i", 0, 0, 0.3725], ["Ag", "2b", 0, 0.5, 0.5], ["Ag", "2d", 0.5, 0, 0.5]], "relaxed_in": "r²SCAN", "starting_structure": "a calculated one from the Alexandria database"}, "ground_state": {"method": "r²SCAN", "program": "dft", "energy_above_hull_meV_per_atom": 80, "magnetic_order": "none"}, "notes_on_the_results": {"notes": ["The plasma frequency is 1.77 eV along c, 1.68 along b and 1.67 along a, with a root mean square of 1.71. On their own k-mesh, these sums have 0.79 states per eV and atom at the Fermi level.", "The resistivity times λ is 28.6 × 10⁻¹⁶ Ω m² along c, 30.5 along a and 32.2 along b, with a harmonic mean of 30.4."]}, "run_times": {"this_property": ["r²SCAN single point with band energies, 7 runs (18 atoms, 5×5×5 k-mesh): from 20 s (bands at 46 k-points) to 1.8 min (bands at 729 k-points) on 16 vCPUs (Intel Xeon), summing to 8.0 min.", "BoltzTraP2, band interpolation and Boltzmann transport, 4 runs (18 atoms, 14 bands): from 4 s (46 irreducible k-points) to 6 s (729 irreducible k-points) on 4 vCPUs (Intel Xeon), summing to 19 s.", "Together these used 2.1 vCPU-hours."]}}